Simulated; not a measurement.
{"formula": "MgGa2Se2S2", "space_group": "R-3m", "property": "point defect", "of": {"defect": "N on S's site"}, "method": {"name": "HSE06 supercell at one k-point, with the atoms held where r²SCAN+rVV10 left them after a search in PBEsol, and corrected for its size", "program": "VASP 6.6.1, with our DFT code for the band gap and the permittivities, and pydefect 0.10.1 for the correction", "known_error": "Only two deep acceptors' levels were checked, which were 0.06 and 0.13 eV deeper than measured; it binds localised holes less deeply than our study in r²SCAN, by up to 2 eV in the widest gaps."}, "notes": ["Charges from +1 to −1 were calculated, in a supercell of 49 atoms whose images lie 10.1 Å apart. There, at one mean-value k-point, away from Γ, VASP relaxed ten defect structures with PBEsol, and then, with r²SCAN+rVV10, the best at each charge that the defect held. A relaxation stops, often at its first step in the second functional, once it is predicted to gain under 4 meV more in the first or 8 meV in the second, and that gain is counted. One that runs out of steps may have up to 50 meV left. The size correction (after Kumagai and Oba) uses a static permittivity of 6.6 to 10.4 by axis.", "Only the nearest neighbours are listed, so longer bonds may be left out.", "The remaining notes are on the crystal's structure and ground state.", "The gap in r²SCAN+rVV10 is typically 20 to 30% too narrow, by our tests."], "structure": {"cell": {"a": 3.806, "c": 37.604}, "sites": [["Mg", "3a", 0, 0, 0], ["Ga", "6c", 0, 0, 0.2401], ["Se", "6c", 0, 0, 0.1227], ["S", "6c", 0, 0, 0.2982]], "relaxed_in": "r²SCAN+rVV10", "starting_structure": "a calculated one, made by putting other elements into a structure from the Materials Project or the Crystallography Open Database and relaxing it with the learned potential PET-OMat"}, "values": {"host_band_gap_eV": 2.38, "stable_charges": [0, -1], "further_charges_may_be_stable": true, "transition_levels": [{"charges": "0/-1", "above_valence_band_eV": 0.58, "below_conduction_band_eV": 1.8}]}, "ground_state": {"method": "r²SCAN+rVV10", "program": "our DFT code", "energy_above_hull_meV_per_atom": 0, "magnetic_order": "none"}, "notes_on_the_results": {"notes": ["VASP then ran HSE06 on two of the defect's structures and on the perfect cell, with the atoms held. Those are the states that were stable in r²SCAN or might become so, and the hybrid hasn't tested any other charge. The valence-band top is the perfect cell's highest level, moved by r²SCAN's step from its k-point to the true top, and the gap of 2.4 eV is HSE06's by our DFT code.", "As the Fermi level rises through the gap, the defect's charge goes from 0 to −1. (0/−1) lies 0.58 eV above the valence-band top and 1.80 eV below the conduction-band bottom. No positive state was found to be stable in the gap (but no starting structure put a second hole into the first one's distortion).", "Counting from the valence-band top, the study from r²SCAN+rVV10's energies, in the same gap, has (0/−1) at 0.72 eV. That study's energy at a charge of 0 isn't plain r²SCAN's, whose self-interaction tends to spread a carrier. The trapped hole's energy is taken from its orbital, as calculated in the same structure without that carrier.", "At a charge of −1, it has 1 Ga at 1.81 Å and 3 Mg at 2.10 Å, where S had 1 Ga at 2.18 Å and 3 Mg at 2.56 Å. At a charge of 0, with one unpaired electron and 74% of the atoms' spin on one N, it has 1 Ga at 1.87 Å and 3 Mg at 2.20 to 2.34 Å, where S had 1 Ga at 2.18 Å and 3 Mg at 2.56 Å.", "With self-interaction taken out, the study in r²SCAN traps a hole 0.72 eV from the valence-band top, at a charge of 0. Methods can differ by half an eV or more on such a carrier, even on one structure."]}, "run_times": {"this_property": ["Our DFT code, r²SCAN single point, 2 runs (7 atoms): 6 s (100 k-points) and 8 s (256 k-points) on 4 vCPUs (AMD EPYC).", "Our DFT code, r²SCAN single point with band energies, 2 runs (7 atoms, 100 k-points): 6 s (bands at 3 k-points) and 10 s (bands at 59 k-points) on 4 vCPUs (AMD EPYC).", "Our DFT code, HSE06 single point with band energies (7 atoms, 100 k-points, bands at 2 k-points): 6.7 min on 16 vCPUs (AMD EPYC).", "Our DFT code, r²SCAN single point with band energies (7 atoms, 128 k-points, bands at 4 k-points): 10 s on 4 vCPUs (Intel Xeon).", "Our DFT code, r²SCAN DFPT Γ-point phonons, permittivity and Born charges with their ground state (7 atoms, 98 k-points, further k-points of its own for the field's response): 14 s on 16 vCPUs (AMD EPYC).", "pydefect, finite-size charge corrections, 18 runs: 2 to 3 s each on 4 vCPUs (AMD EPYC), summing to 38 s.", "Its runs, timed or not, include those on the perfect crystal, and the semilocal search for the defect's structures."]}}